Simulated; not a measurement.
{"formula": "Ni3Te4Se2", "space_group": "C2/m", "property": "orbital make-up of the electronic states", "method": {"name": "r²SCAN, with Löwdin's projections of the states", "program": "our DFT code", "known_error": "In our tests on 61 crystals, our DFT code and VASP agreed within 0.05 eV on a centre and 1 point on a share nine times in ten, but another choice of orbitals often changes a share by 10 to 60% of itself, and typically moves a centre by 0.1 eV, or by 0.3 for an early metal's d and 0.7 for a metal's p."}, "notes": ["Our DFT code projects the states on free atoms' orbitals, made orthogonal by Löwdin's method, and our own script averages over energy, so counts and shares are approximate.", "A shell's centre is the mean energy of the middle 80% of its filled states, over all its element's atoms, and its marks are the means around their 10% and 90% points. Its count includes its share of the bonds, so a formally empty shell has one too.", "Energies are from the Fermi level, and states are counted down to −12 eV, or −17 for Te 5s, Te 5p and Se 4p. A shell may have gaps between its marks, so its centre is a mean and needn't be a level. Weight in a distant band can pull a mark far out, and the centre too.", "Densities of states are of both spins, and are converged to about 5%, except beside narrow peaks and in dips. Those at the Fermi level are averaged over about 0.1 eV, so beside a steep edge they take in its tail.", "The rest of the states lies in shells that aren't named, such as most elements' outer s, or in no orbital, as between the atoms. Most metals' empty p shells aren't projected on, so their neighbours' counts and shares take in part of that weight.", "These states are calculated without spin–orbit coupling, which would split Se 4p and Te 5p."], "values": {"filled_shells": {"Ni 3d": {"electrons_per_atom": 8.8, "centre_eV": -2.49, "lower_mark_eV": -4.0, "upper_mark_eV": -1.2}, "Te 5s": {"electrons_per_atom": 1.9, "centre_eV": -12.0, "lower_mark_eV": -13.5, "upper_mark_eV": -7.4}, "Te 5p": {"electrons_per_atom": 4.1, "centre_eV": -3.94, "lower_mark_eV": -6.6, "upper_mark_eV": -1.2}, "Se 4p": {"electrons_per_atom": 4.5, "centre_eV": -3.62, "lower_mark_eV": -6.1, "upper_mark_eV": -1.0}}, "states_at_the_fermi_level_per_eV_per_atom": 0.52, "mean_states_per_eV_per_atom_in_ranges_from_the_fermi_level": {"−1.5 to 0 eV": 0.55, "−0.3 to 0 eV": 0.5, "0 to 0.3 eV": 0.57, "0 to 1.5 eV": 0.66}, "shares_at_the_fermi_level_percent": {"Ni 3d": 39, "Te 5p": 36, "Se 4p": 19, "Te 5s": 3, "the rest": 4}, "states_at_the_fermi_level_per_eV_per_atom_of_its_element": {"Ni 3d": 0.6, "Te 5s": 0.032, "Te 5p": 0.42, "Se 4p": 0.43}}, "structure": {"cell": {"a": 19.159, "b": 3.792, "c": 5.233, "beta": 92.91}, "sites": [["Ni", "2a", 0, 0, 0], ["Ni", "4i", 0.3401, 0, 0.5278], ["Te", "4i", 0.2188, 0, 0.7356], ["Te", "4i", 0.453, 0, 0.2777], ["Se", "4i", 0.117, 0, 0.2132]], "relaxed_in": "r²SCAN", "starting_structure": "a calculated one from the Open Quantum Materials Database"}, "ground_state": {"method": "r²SCAN", "program": "our DFT code", "energy_above_hull_meV_per_atom": 27, "magnetic_order": "none"}, "notes_on_the_results": {"notes": ["Within 1.5 eV of the Fermi level the density of states, per eV and atom and averaged over about 0.1 eV, is highest (0.90) at −1.25 eV. Within 1.5 eV of the Fermi level it is lowest (0.39) at −0.80 eV."]}, "run_times": {"this_property": ["Our DFT code, r²SCAN single point with density of states (9 atoms, 700 k-points, 4,212-point k-mesh for the density of states): 98 s on 16 vCPUs (AMD EPYC)."]}}